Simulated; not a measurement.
{"series": "A free film of a compound in the phase monoclinic (P2₁/c) with (100) faces, 6 layers of cations thick, in a 1×2 cell, at its crystal's own lattice, bare", "what_changes": "the compound", "about": "These values are gathered from the members' own records, and the series may have further members that aren't given here. A pair of members is compared in the methods that have both. The methods disagree on it if two put it in opposite orders, each by more than any stated margin, and it's otherwise too close to tell if one is within that margin. Signs are counted likewise. A percentage is null where the mean size is within the margin. Agreement between methods doesn't show that they're right.", "quantities": [{"quantity": "the mean surface energy of its two faces, in J/m²", "methods_and_checks": ["Single points, in VASP unless another code is named, on r²SCAN+rVV10 structures that the learned potential PET-MAD searched, at 0 K with static nuclei. One-shot HSE06 is HSE06's energy and levels on r²SCAN+rVV10's orbitals, without self-consistency. r²SCAN+rVV10's bare surface energies, as means over Wulff shapes, against 17 measured on oxides, nearly all by calorimetry on powders: 28% off on average (our mark is 25%), and 7 are too large in size; the changes between them are 79% off (mark 50%), and 37 of 49 go the right way. This missed our marks. The measurements disagree too: monoclinic ZrO2 has 3.45 J/m² by its heat of solution (Radha et al., 2009), and 1.93 by that of adsorbing water (Drazin and Castro, 2015). r²SCAN+rVV10's shifts of the outer atoms, against 18 from diffraction on TiO2, Al2O3, MgO and ZnO: 64% off on average (our mark is 40%), and 12 are too large in size; 16 of 18 have the right sign. This missed our marks. A search with twice the effort, from another seed, found a lower form, by over 0.02 J/m², in 0 of 40 bare films that keep their phase. The largest gain was 0.00 J/m², or 0% of their mean surface energy. The records give the forms so found, but a film with no such start may have missed as much."], "members": [{"member": "HfO2", "r²SCAN+rVV10": 2.202, "r²SCAN": 1.965, "PBEsol": 1.815, "LDA": 2.034, "one-shot HSE06": 1.826, "HSE06": 1.822}, {"member": "ZrO2", "r²SCAN+rVV10": 1.951, "r²SCAN": 1.732, "PBEsol": 1.597, "LDA": 1.817, "one-shot HSE06": 1.624, "HSE06": 1.622}, {"member": "Hf0.5Zr0.5O2", "r²SCAN+rVV10": 2.064, "r²SCAN": 1.835, "PBEsol": 1.697, "LDA": 1.917, "one-shot HSE06": 1.715, "HSE06": 1.712}], "agreement": {"margin": 0.02, "all methods": {"on_each_member's_sign": {"agree": 3, "disagree": 0}, "on_each_pair's_order": {"agree": 3, "disagree": 0}}, "r²SCAN against r²SCAN+rVV10": {"on_each_member's_sign": {"agree": 3, "disagree": 0}, "on_each_pair's_order": {"agree": 3, "disagree": 0}, "mean_difference": -0.228, "mean_absolute_difference_as_percent_of_the_mean_size": 11.0, "mean_absolute_difference_in_changes_between_members_as_percent_of_their_mean_size": 7.2}, "PBEsol against r²SCAN+rVV10": {"on_each_member's_sign": {"agree": 3, "disagree": 0}, "on_each_pair's_order": {"agree": 3, "disagree": 0}, "mean_difference": -0.369, "mean_absolute_difference_as_percent_of_the_mean_size": 17.8, "mean_absolute_difference_in_changes_between_members_as_percent_of_their_mean_size": 13.1}, "LDA against r²SCAN+rVV10": {"on_each_member's_sign": {"agree": 3, "disagree": 0}, "on_each_pair's_order": {"agree": 3, "disagree": 0}, "mean_difference": -0.15, "mean_absolute_difference_as_percent_of_the_mean_size": 7.2, "mean_absolute_difference_in_changes_between_members_as_percent_of_their_mean_size": 13.5}, "one-shot HSE06 against r²SCAN+rVV10": {"on_each_member's_sign": {"agree": 3, "disagree": 0}, "on_each_pair's_order": {"agree": 3, "disagree": 0}, "mean_difference": -0.351, "mean_absolute_difference_as_percent_of_the_mean_size": 16.9, "mean_absolute_difference_in_changes_between_members_as_percent_of_their_mean_size": 19.5}, "HSE06 against r²SCAN+rVV10": {"on_each_member's_sign": {"agree": 3, "disagree": 0}, "on_each_pair's_order": {"agree": 3, "disagree": 0}, "mean_difference": -0.354, "mean_absolute_difference_as_percent_of_the_mean_size": 17.1, "mean_absolute_difference_in_changes_between_members_as_percent_of_their_mean_size": 20.3}}}, {"quantity": "the film's energy over the compound's usual crystal, in meV per cation", "methods_and_checks": ["Single points, in VASP unless another code is named, on r²SCAN+rVV10 structures that the learned potential PET-MAD searched, at 0 K with static nuclei. One-shot HSE06 is HSE06's energy and levels on r²SCAN+rVV10's orbitals, without self-consistency. r²SCAN+rVV10's bare surface energies, as means over Wulff shapes, against 17 measured on oxides, nearly all by calorimetry on powders: 28% off on average (our mark is 25%), and 7 are too large in size; the changes between them are 79% off (mark 50%), and 37 of 49 go the right way. This missed our marks. The measurements disagree too: monoclinic ZrO2 has 3.45 J/m² by its heat of solution (Radha et al., 2009), and 1.93 by that of adsorbing water (Drazin and Castro, 2015). r²SCAN+rVV10's shifts of the outer atoms, against 18 from diffraction on TiO2, Al2O3, MgO and ZnO: 64% off on average (our mark is 40%), and 12 are too large in size; 16 of 18 have the right sign. This missed our marks. A search with twice the effort, from another seed, found a lower form, by over 0.02 J/m², in 0 of 40 bare films that keep their phase. The largest gain was 0.00 J/m², or 0% of their mean surface energy. The records give the forms so found, but a film with no such start may have missed as much."], "members": [{"member": "HfO2", "r²SCAN+rVV10": 623.0, "r²SCAN": 556.1, "PBEsol": 513.6, "LDA": 575.7, "one-shot HSE06": 516.7, "HSE06": 515.5}, {"member": "ZrO2", "r²SCAN+rVV10": 562.1, "r²SCAN": 498.8, "PBEsol": 460.0, "LDA": 523.3, "one-shot HSE06": 468.0, "HSE06": 467.3}, {"member": "Hf0.5Zr0.5O2", "r²SCAN+rVV10": 589.1, "r²SCAN": 523.9, "PBEsol": 484.3, "LDA": 547.3, "one-shot HSE06": 489.7, "HSE06": 488.8}], "agreement": {"margin": 3.0, "all methods": {"on_each_member's_sign": {"agree": 3, "disagree": 0}, "on_each_pair's_order": {"agree": 3, "disagree": 0}}, "r²SCAN against r²SCAN+rVV10": {"on_each_member's_sign": {"agree": 3, "disagree": 0}, "on_each_pair's_order": {"agree": 3, "disagree": 0}, "mean_difference": -65.1, "mean_absolute_difference_as_percent_of_the_mean_size": 11.0, "mean_absolute_difference_in_changes_between_members_as_percent_of_their_mean_size": 5.9}, "PBEsol against r²SCAN+rVV10": {"on_each_member's_sign": {"agree": 3, "disagree": 0}, "on_each_pair's_order": {"agree": 3, "disagree": 0}, "mean_difference": -105.0, "mean_absolute_difference_as_percent_of_the_mean_size": 17.8, "mean_absolute_difference_in_changes_between_members_as_percent_of_their_mean_size": 12.0}, "LDA against r²SCAN+rVV10": {"on_each_member's_sign": {"agree": 3, "disagree": 0}, "on_each_pair's_order": {"agree": 3, "disagree": 0}, "mean_difference": -42.6, "mean_absolute_difference_as_percent_of_the_mean_size": 7.2, "mean_absolute_difference_in_changes_between_members_as_percent_of_their_mean_size": 14.0}, "one-shot HSE06 against r²SCAN+rVV10": {"on_each_member's_sign": {"agree": 3, "disagree": 0}, "on_each_pair's_order": {"agree": 3, "disagree": 0}, "mean_difference": -99.9, "mean_absolute_difference_as_percent_of_the_mean_size": 16.9, "mean_absolute_difference_in_changes_between_members_as_percent_of_their_mean_size": 20.0}, "HSE06 against r²SCAN+rVV10": {"on_each_member's_sign": {"agree": 3, "disagree": 0}, "on_each_pair's_order": {"agree": 3, "disagree": 0}, "mean_difference": -101.0, "mean_absolute_difference_as_percent_of_the_mean_size": 17.1, "mean_absolute_difference_in_changes_between_members_as_percent_of_their_mean_size": 20.9}}}, {"quantity": "the film's gap, in eV", "methods_and_checks": ["Single points, in VASP unless another code is named, on r²SCAN+rVV10 structures that the learned potential PET-MAD searched, at 0 K with static nuclei. One-shot HSE06 is HSE06's energy and levels on r²SCAN+rVV10's orbitals, without self-consistency. The crystals' ionisation energies in HSE06, one-shot or self-consistent, against 9 from photoemission on oxides and GaN: 7% off on average (our mark is 10%), and 3 are too large in size; the changes between them are 71% off (mark 50%), and 24 of 27 go the right way. This missed our marks. A search with twice the effort, from another seed, found a lower form, by over 0.02 J/m², in 0 of 40 bare films that keep their phase. The largest gain was 0.00 J/m², or 0% of their mean surface energy. The records give the forms so found, but a film with no such start may have missed as much. One-shot gaps are wider than self-consistent ones by 10% in TiO2, 32% in CeO2, and within 5% of them in our other compounds that had both."], "members": [{"member": "HfO2", "r²SCAN+rVV10": 4.19, "one-shot HSE06": 5.38, "HSE06": 5.25}, {"member": "ZrO2", "r²SCAN+rVV10": 3.93, "one-shot HSE06": 5.1, "HSE06": 4.99}, {"member": "Hf0.5Zr0.5O2", "r²SCAN+rVV10": 3.99, "one-shot HSE06": 5.17, "HSE06": 5.05}], "agreement": {"margin": 0.05, "all methods": {"on_each_member's_sign": {"agree": 3, "disagree": 0}, "on_each_pair's_order": {"agree": 3, "disagree": 0}}, "one-shot HSE06 against r²SCAN+rVV10": {"on_each_member's_sign": {"agree": 3, "disagree": 0}, "on_each_pair's_order": {"agree": 3, "disagree": 0}, "mean_difference": 1.18, "mean_absolute_difference_as_percent_of_the_mean_size": 29.2, "mean_absolute_difference_in_changes_between_members_as_percent_of_their_mean_size": 7.7}, "HSE06 against r²SCAN+rVV10": {"on_each_member's_sign": {"agree": 3, "disagree": 0}, "on_each_pair's_order": {"agree": 3, "disagree": 0}, "mean_difference": 1.06, "mean_absolute_difference_as_percent_of_the_mean_size": 26.3, "mean_absolute_difference_in_changes_between_members_as_percent_of_their_mean_size": 0.0}}}, {"quantity": "the crystal's ionisation energy through the film's faces, as their mean, in eV", "methods_and_checks": ["Single points, in VASP unless another code is named, on r²SCAN+rVV10 structures that the learned potential PET-MAD searched, at 0 K with static nuclei. One-shot HSE06 is HSE06's energy and levels on r²SCAN+rVV10's orbitals, without self-consistency. The crystals' ionisation energies in HSE06, one-shot or self-consistent, against 9 from photoemission on oxides and GaN: 7% off on average (our mark is 10%), and 3 are too large in size; the changes between them are 71% off (mark 50%), and 24 of 27 go the right way. This missed our marks. A search with twice the effort, from another seed, found a lower form, by over 0.02 J/m², in 0 of 40 bare films that keep their phase. The largest gain was 0.00 J/m², or 0% of their mean surface energy. The records give the forms so found, but a film with no such start may have missed as much. One-shot gaps are wider than self-consistent ones by 10% in TiO2, 32% in CeO2, and within 5% of them in our other compounds that had both."], "members": [{"member": "HfO2", "r²SCAN+rVV10": 7.93, "one-shot HSE06": 8.67, "HSE06": 8.67}, {"member": "ZrO2", "r²SCAN+rVV10": 7.78, "one-shot HSE06": 8.51, "HSE06": 8.52}, {"member": "Hf0.5Zr0.5O2", "r²SCAN+rVV10": 7.83, "one-shot HSE06": 8.57, "HSE06": 8.57}], "agreement": {"margin": 0.05, "all methods": {"on_each_member's_sign": {"agree": 3, "disagree": 0}, "on_each_pair's_order": {"agree": 2, "disagree": 0, "too_close_to_tell": 1}}, "one-shot HSE06 against r²SCAN+rVV10": {"on_each_member's_sign": {"agree": 3, "disagree": 0}, "on_each_pair's_order": {"agree": 2, "disagree": 0, "too_close_to_tell": 1}, "mean_difference": 0.737, "mean_absolute_difference_as_percent_of_the_mean_size": 9.4, "mean_absolute_difference_in_changes_between_members_as_percent_of_their_mean_size": 6.7}, "HSE06 against r²SCAN+rVV10": {"on_each_member's_sign": {"agree": 3, "disagree": 0}, "on_each_pair's_order": {"agree": 2, "disagree": 0, "too_close_to_tell": 1}, "mean_difference": 0.74, "mean_absolute_difference_as_percent_of_the_mean_size": 9.4, "mean_absolute_difference_in_changes_between_members_as_percent_of_their_mean_size": 0.0}}}, {"quantity": "the mean surface stress, in N/m", "methods_and_checks": ["Single points, in VASP unless another code is named, on r²SCAN+rVV10 structures that the learned potential PET-MAD searched, at 0 K with static nuclei. One-shot HSE06 is HSE06's energy and levels on r²SCAN+rVV10's orbitals, without self-consistency. It hasn't been checked against measurements. A search with twice the effort, from another seed, found a lower form, by over 0.02 J/m², in 0 of 40 bare films that keep their phase. The largest gain was 0.00 J/m², or 0% of their mean surface energy. The records give the forms so found, but a film with no such start may have missed as much."], "members": [{"member": "HfO2", "r²SCAN+rVV10": 0.23}, {"member": "ZrO2", "r²SCAN+rVV10": 0.0}, {"member": "Hf0.5Zr0.5O2", "r²SCAN+rVV10": 0.11}]}]}